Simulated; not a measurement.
{"formula": "KCeCuTe4", "space_group": "P4/nmm", "property": "Bader charges", "method": {"name": "r²SCAN+rVV10, with Bader's analysis of the density", "program": "our DFT code", "known_error": "In our tests on over 100 crystals, our DFT code's and VASP's mean charges of an element differed by 0.01 e in the median, and by about 0.3 e at most, in perchlorates, where our DFT code's match a calculation with all the electrons."}, "notes": ["Sites are numbered by element in the order of the structure's list, and are given only where an element's atoms differ by 0.05 e or more.", "A Bader charge is not an oxidation state: in a salt it's usually smaller, and in an alloy it also counts how the atoms share the space.", "Our own script averages the atoms' charges, and gives any maximum of the density on a bond between two like atoms of a non-metal or metalloid to those atoms.", "The values leave out spin–orbit coupling.", "The remaining notes are on the crystal's structure and ground state.", "r²SCAN leaves the 4f electron of trivalent Ce at the Fermi level, which can make an insulator a metal. A partly filled 4f shell has several states in r²SCAN, and a calculation can end in one that is up to 0.1 eV per atom above the lowest.", "r²SCAN+rVV10 can give a metal moments that are too large, or that the real one lacks, and can choose the wrong order."], "caution": "Some of these results are doubtful; see the notes after them.", "values": {"mean_charges_e": null}, "structure": {"origin_choice": 2, "cell": {"a": 4.425, "c": 21.108}, "sites": [["K", "2c", 0.25, 0.25, 0.1419], ["Ce", "2c", 0.25, 0.25, 0.5993], ["Cu", "2a", 0.75, 0.25, 0], ["Te", "2c", 0.25, 0.25, 0.4431], ["Te", "2c", 0.25, 0.25, 0.9299], ["Te", "4f", 0.75, 0.25, 0.2809]], "relaxed_in": "r²SCAN+rVV10", "starting_structure": "a calculated one from the Materials Project"}, "ground_state": {"method": "r²SCAN+rVV10", "program": "our DFT code", "energy_above_hull_meV_per_atom": 0, "magnetic_order": "ferromagnetic", "kind_of_order_is_decided_in_this_method": false}, "notes_on_the_results": {"notes": ["A run for this analysis departs from the ground state's: the energy differs by over 25 meV per atom. So one of the two isn't converged, or they are in different states. For that reason its figures, which follow, don't count as the crystal's values.", "Bader charges, in e, as each element's mean: K +0.79, Ce +1.65, Cu +0.24 and Te −0.67.", "Where an element's atoms differ, their charges by site are: Te1 −1.09, Te2 −0.77 and Te3 −0.41.", "The atoms' regions have mean volumes, in Å³, of: K 20.9, Ce 21.4, Cu 15.8 and Te 37.1.", "The remaining notes are on the crystal's structure and ground state.", "The magnetic order is undecided, since the lowest states are too close to rank with confidence."]}, "run_times": {"this_property": ["Our DFT code, r²SCAN+rVV10 single point with Bader charges (14 atoms, 432 k-points, spin-polarised): 1.7 min on 16 vCPUs (AMD EPYC)."]}}